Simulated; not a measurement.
{"formula": "MnNi", "space_group": "P4/mmm", "property": "relaxed structure and ground state", "method": {"name": "PBEsol", "program": "VASP 6.6.1", "in_general": "The crystal is relaxed with density functional theory in VASP, a plane-wave PAW code, using PBEsol, a GGA functional, with spin. DFT starts from a learned potential's guess (PET-MAD or PET-OMat) where that lies near the starting structure, and from the starting structure too where the guess goes far. A few collinear magnetic orders are tried wherever a moment survives, and the relaxation keeps the starting symmetry unless such an order lowers it. All this is at 0 K, for perfectly ordered crystals, without zero-point energy, spin–orbit coupling, a Hubbard U or long-range dispersion forces. VASP gives the energies, forces and stresses, and our own optimiser moves the atoms and the cell, with the stress corrected for the finite cutoff."}, "caution": "Some of these results are doubtful; see the notes after them.", "structure": {"cell": {"a": 2.495, "c": 3.553}, "sites": [["Mn", "1a", 0, 0, 0], ["Ni", "1d", 0.5, 0.5, 0.5]], "relaxed_in": "PBEsol", "starting_structure": "a calculated one from the Open Quantum Materials Database", "before_relaxation": {"space_group": "P4/mmm", "cell": {"a": 2.703, "c": 3.289}, "sites": [["Mn", "1a", 0, 0, 0], ["Ni", "1d", 0.5, 0.5, 0.5]]}}, "values": {"volume_Å3_per_atom": 11.06, "density_g_per_cm3": 8.53, "formation_energy_eV_per_atom": -0.099, "band_gap_eV": 0.0, "magnetic_order": "antiferromagnetic", "net_spin_moment_μB_per_formula_unit": 0.0, "largest_atomic_spin_moment_μB": 2.83}, "notes_on_the_results": {"notes": ["Relaxed MnNi: space group P4/mmm, 2 atoms in the primitive cell, 11.06 Å³ per atom, 8.53 g/cm³", "Neighbours: Mn has 4 Mn at 2.50 Å and 8 Ni at 2.50 Å [cuboctahedron]. Ni has 4 Ni at 2.50 Å and 8 Mn at 2.50 Å [cuboctahedron].", "DFT ends in this structure both from the starting structure and from a learned potential's guess.", "Formation energy: −0.099 eV per atom, from α-Mn (space group I-43m, taken as ferrimagnetic, unlike the real metal) and ferromagnetic fcc Ni (space group Fm-3m).", "Magnetism: antiferromagnetic, with no net moment. Spins are opposed in all of the Mn–Mn pairs at 2.50 Å and in none at 3.53 Å. The spins form alternating (110) layers, 1.8 Å apart. The moments within atomic spheres, whose radii are about 0.4 of each atom's shortest bond and so grow with it, are Mn ±2.83 μB.", "This is the lowest state found from 19 collinear starts. On one structure close to the final one, rougher runs with fewer k-points give the states these energies in meV per Mn, by the share of Mn–Mn pairs that are opposed: this order (all at 2.50 Å and none at 3.55 Å), −374; all at 2.50 Å and all at 3.55 Å, −264; half at 2.50 Å and none at 3.55 Å, −96; parallel (1.6 μB on Mn), 0. With each relaxed and with the full k-points, this state lies 380 meV per Mn below parallel spins. The list leaves out further states, from +79 up.", "This order's structure is far from that of the state with which it's compared, and no relaxation from it ended with parallel spins, so their difference isn't counted as a coupling.", "Band gap (PBEsol): none, so it is a metal. Its electrons could fill whole bands, but these overlap the next by at least 1.64 eV. The density of states at the Fermi level, averaged over about 0.1 eV, is 0.22 per eV per atom."]}, "run_times": {"this_calculation": ["The learned potential PET-OMat, first guess at the structure, which DFT may not use (2 atoms): 12 s on 4 vCPUs (AMD EPYC).", "VASP, PBEsol single point, 26 runs (spin-polarised, light settings): from 10 s (2 atoms, 192 k-points) to 3.2 min (8 atoms, 448 k-points) on 16 vCPUs, summing to 20 min.", "The learned potential PET-OMat, finite-difference Hessian to precondition DFT's relaxation, 21 runs: from 7 s (4 atoms) to 12 s (2 atoms) on 4 vCPUs (AMD EPYC), summing to 3.6 min.", "VASP, PBEsol relaxation, 21 runs: from 35 s (2 atoms, 720 k-points, spin-polarised, 2 steps) to 8.2 min (4 atoms, 448 k-points, spin-polarised, 17 steps) on 16 vCPUs, summing to 60 min.", "VASP, PBEsol single point with band energies (4 atoms, 2,420 k-points, bands at 249 k-points, spin-polarised): 2.5 min on 16 vCPUs (AMD EPYC).", "Together these used 22 vCPU-hours."]}}